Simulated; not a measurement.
{"formula": "BiCo3O8", "space_group": "C2/m", "property": "electric field gradients and quadrupole couplings", "method": {"name": "r²SCAN+U (U = 2.3 eV on Co)", "program": "dft", "known_error": "In our tests on 74 crystals, none a known magnet or with a U, 83 quadrupole couplings lay typically 10% from the measured ones, but small ones can be far off, and in four salts with nearly degenerate d orbitals Fe's Mössbauer splittings were mostly 1.6 to 3 times too large."}, "notes": ["The gradients are for atoms at rest. Vzz is the tensor's principal value of largest size. A coupling is the size of eQVzz/h, for the isotope's tabulated quadrupole moment Q (Stone, IAEA, INDC(NDS)-0833, 2021, and for Bi arXiv:2503.19488). A site's number counts its element's sites in the structure's order. The gradients are calculated with harder PAW data than usual, which can change the gradients at elements other than Bi by about a tenth.", "Spin–orbit coupling is left out, which can move the gradients at and beside Bi. In our tests it moved some heavy elements' by next to nothing, and Bi's in Bi₂Se₃ by over half.", "The gradients are those of the magnetic state, whose order, uneven filling of the orbitals or slight distortion can give a site a gradient or an asymmetry that the structure's symmetry forbids. Where it makes a site's atoms differ, the largest is given. An NQR line leaves out the hyperfine field of that order, which would split it.", "The remaining notes are on the crystal's structure and ground state.", "In our tests on oxides, the gap in r²SCAN with a U missed measured ones by 0.5 eV on average, and was about as often too wide as too narrow.", "r²SCAN+U can choose the wrong magnetic order, or give one to a crystal that really has none.", "With a U, an order of the d orbitals can distort a crystal far more than it really does."], "caution": "The crystal's structure or ground state is in some doubt; see the notes after the results.", "structure": {"cell": {"a": 9.623, "b": 5.602, "c": 6.133, "beta": 122.1}, "sites": [["Bi", "2a", 0, 0, 0], ["Co", "2c", 0, 0, 0.5], ["Co", "4f", 0.25, 0.25, 0.5], ["O", "4i", 0.2338, 0, 0.684], ["O", "4i", 0.2571, 0, 0.2944], ["O", "8j", 0.0216, 0.2352, 0.2955]], "relaxed_in": "r²SCAN+U (U = 2.3 eV on Co)", "starting_structure": "a calculated one from the Materials Project"}, "values": {"sites": {"Bi": {"Vzz_1e21_V_per_m2": -44.2, "asymmetry": 0.04, "Vzz_axis": "at 43° to its shortest bond (to O)", "isotope": "209Bi", "quadrupole_coupling_size_MHz": 451, "highest_NQR_line_MHz": 75.1}, "Co1": {"Vzz_1e21_V_per_m2": 1.91, "asymmetry": 0.63, "isotope": "59Co", "quadrupole_coupling_size_MHz": 19.4, "highest_NQR_line_MHz": 3.99}, "Co2": {"Vzz_1e21_V_per_m2": -17.9, "asymmetry": 0.18, "isotope": "59Co", "quadrupole_coupling_size_MHz": 182, "highest_NQR_line_MHz": 38.9}, "O1": {"Vzz_1e21_V_per_m2": -4.11, "asymmetry": 0.63, "isotope": "17O", "quadrupole_coupling_size_MHz": 2.54, "highest_NQR_line_MHz": 0.715}, "O2": {"Vzz_1e21_V_per_m2": -6.69, "asymmetry": 0.4, "isotope": "17O", "quadrupole_coupling_size_MHz": 4.14, "highest_NQR_line_MHz": 1.21}, "O3": {"Vzz_1e21_V_per_m2": -6.75, "asymmetry": 0.58, "isotope": "17O", "quadrupole_coupling_size_MHz": 4.18, "highest_NQR_line_MHz": 1.19}}}, "ground_state": {"method": "r²SCAN+U", "program": "dft", "energy_above_hull_meV_per_atom": 196, "magnetic_order": "antiferromagnetic"}, "notes_on_the_results": {"notes": ["By Löwdin's projections, Bi's p orbital along the axis of Vzz holds 0.60 electrons, and the two across it 0.50 each on average. These counts move charge from anions to cations, so they compare only between sites with like neighbours, and to about 0.03 electron. In our tests an imbalance of under 0.2 electron followed the gradient poorly.", "The remaining notes are on the crystal's structure and ground state.", "The crystal's relaxation began in space group R-3m with 12 atoms in the primitive cell, and didn't keep that symmetry.", "Another structure of this formula, one from the Materials Project in space group P4_32_12, lies 14 meV per atom below the crystal.", "The electrons with a U may settle in several states, and this is the lowest that a search found in this cell."]}, "run_times": {"this_property": ["r²SCAN+U single point with electric field gradients (24 atoms, 144 k-points, spin-polarised, 800 eV cutoff): 76 s on 16 vCPUs (AMD EPYC).", "r²SCAN+U single point (24 atoms, 144 k-points, spin-polarised): 2.4 min on 16 vCPUs (Intel Xeon).", "Together these used 59 vCPU-minutes."]}}